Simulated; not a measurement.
{"formula": "CoCrPaO6", "space_group": "P-1", "property": "refractive index and optical absorption", "method": {"name": "r²SCAN+U by independent particles, moved to HSE06's gap, without excitons, local fields, phonons or spin–orbit coupling", "program": "dft", "known_error": "We have no test on magnets, and in our tests on 54 other crystals with direct gaps over 1.2 eV, it missed the refractive index measured below the gap by 3% on average."}, "notes": ["In a magnet one shift for all transitions is crude, and those within an ion's own shell, which colour many such crystals, are missing. If p, d or f levels of Pa form a band edge, spin–orbit coupling mixes them, which can brighten a weak or forbidden transition, though not one that parity forbids, and can shrink the spread between polarisations. r²SCAN+U misplaces the f levels of Pa, so the transitions from or to them are unreliable.", "The onsets share the error of HSE06's gap. In our tests on 44 magnetic insulators of 3d metals, HSE06 missed the measured gap, mostly an edge of absorption, by 0.7 eV on average, and was usually too wide.", "The remaining notes are on the crystal's structure and ground state.", "Few compounds of Pa have been made, so a missing competing phase is likelier than usual.", "In our tests on oxides, the gap in r²SCAN with a U missed measured ones by 0.5 eV on average, and was about as often too wide as too narrow.", "r²SCAN+U can choose the wrong magnetic order, or give one to a crystal that really has none.", "With a U, an order of the d orbitals can distort a crystal far more than it really does."], "caution": "The crystal's structure or ground state is in some doubt; see the notes after the results.", "structure": {"cell": {"a": 5.08, "b": 5.466, "c": 8.931, "alpha": 94.44, "beta": 101.85, "gamma": 112.57}, "sites": [["Co", "1a", 0, 0, 0], ["Co", "1h", 0.5, 0.5, 0.5], ["Cr", "2i", 0.0258, 0.6395, 0.2265], ["Pa", "2i", 0.283, 0.9424, 0.6649], ["O", "2i", 0.0011, 0.6406, 0.8636], ["O", "2i", 0.1518, 0.1525, 0.4189], ["O", "2i", 0.2177, 0.2064, 0.8532], ["O", "2i", 0.246, 0.53, 0.6622], ["O", "2i", 0.3056, 0.9229, 0.1601], ["O", "2i", 0.3257, 0.7447, 0.4046]], "relaxed_in": "r²SCAN+U (U = 2.3 eV on Co and 1 eV on Cr)", "starting_structure": "a calculated one from the Alexandria database"}, "values": {"refractive_index_at_long_wavelengths": 2.37, "electronic_permittivity": 5.62, "refractive_index_at_589_nm": 2.58, "refractive_index_at_589_nm_by_polarisation": {"at 15° from c": 2.43, "at 56° from a": 2.64, "at 33° from b": 2.66}, "birefringence_at_long_wavelengths": 0.192, "birefringence_at_589_nm": 0.228, "abbe_number": null, "onset_of_direct_absorption_at_1_per_μm_eV": 2.21, "onset_above_band_gap_eV": 0.13, "onset_of_direct_absorption_at_10_per_μm_eV": 2.98, "direct_absorption_at_589_nm_per_μm": 0, "efficiency_of_an_ideal_solar_cell_0.5_μm_thick_by_direct_absorption_percent": 16.6}, "ground_state": {"method": "r²SCAN+U", "program": "dft", "energy_above_hull_meV_per_atom": 169, "magnetic_order": "ferromagnetic", "kind_of_order_is_decided_in_this_method": false}, "notes_on_the_results": {"notes": ["Every transition is moved up by 1.05 eV, which makes the least direct gap 2.15 eV, as in HSE06. The band gap in HSE06 is 2.08 eV, and without a phonon or the flip of a spin nothing is absorbed between the two.", "The transition across r²SCAN+U's least direct gap, at Γ, is weak: its Kane energy 2|p|²/m is 0.03 eV, as a mean over polarisations. No transition at that point up to 3.0 eV higher has a mean Kane energy of 1 eV.", "Some polarisation reaches 1 per μm at 2.15 eV, and at 2.29 eV all of them do, a spread of 0.13 eV. The first polarisation lies at 23° from a and the last at 48° from b, 31° apart.", "Up to 9 eV, the mean ε₂, smoothed by 0.1 eV, has peaks of 0.60 at 2.4 eV and 6.2 at 5.6 eV.", "The mean index rises by 0.0891 from 656 to 486 nm, for an Abbe number of 17.8, which doesn't count, since the crystal absorbs at or near those wavelengths.", "Sunlight (AM1.5G) offers 12.9 mA/cm² above the band gap of 2.08 eV, of which a film 500 nm thick on a mirror, with no reflection at its front, absorbs 10.2 by direct transitions. With only the radiative loss of a perfect absorber with that gap, a film's efficiency would be 16.6%.", "The remaining notes are on the crystal's structure and ground state.", "The crystal's relaxation began in space group P-31c with 18 atoms in the primitive cell, and didn't keep that symmetry.", "The magnetic order is undecided, since an order that lay near or below parallel spins in rougher runs has no final run on this structure."]}, "run_times": {"this_property": ["HSE06 single point with band energies (18 atoms, 32 k-points, bands at 5 k-points, spin-polarised): 15 min on 16 vCPUs (Intel Xeon).", "r²SCAN+U single point with independent-particle optics, 2 runs (18 atoms, 196 k-points, spin-polarised): 2.6 min (1 k-point for the optics, 67 empty bands) and 18 min (94 empty bands, k·p interpolation between the k-points) on 16 vCPUs (Intel Xeon).", "Together these used 9.5 vCPU-hours."]}}